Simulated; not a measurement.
{"formula": "Na3LiU2Se6", "space_group": "C2/m", "property": "relaxed structure and formation energy", "method": {"name": "r²SCAN+rVV10", "program": "dft", "known_error": "On compounds of Pa to Cm in our tests, with or without rVV10, it missed over 50 measured formation enthalpies by 0.07 to 0.08 eV per atom and 147 volumes by 2.2% on average. Its competing phases and elements may have used any of our builds. Put on one zero, their energies agreed within 0.13 meV per atom in nine of ten, but about one magnetic run in fifty ended in another state."}, "notes": ["A learned potential took the relaxation's first steps, and DFT finished it. No distortion of lower symmetry was looked for, except any that an order of spins or orbitals brings, so the crystal may be unstable against one.", "The values with spin–orbit coupling rest on a further run, with no atom moved and the spins started along c. All the others leave it out. With Pa to Cm we haven't tested the coupling's effect on the formation energy against measurement, and it can differ much between functionals and between programs.", "In our tests the cohesive energies of Th to Cm missed by up to 1 eV per atom.", "A label such as Na1 counts that element's sites, in the structure's order.", "The formation energy is relative to bcc Na, bcc Li, α-U and trigonal Se.", "Our list of phases has no other structure of this formula, so none was compared.", "A partly filled 5f shell has several states in r²SCAN, and a calculation can end in one that is up to 0.1 eV per atom above the lowest, with another gap and another ranking of the magnetic orders.", "The moments on uranium are the spins alone, without the orbital moment, which opposes the spin and is usually as large or larger. The real moments on uranium, and their order, may be quite different, or they may vanish.", "Uranium has no stable isotope, so this crystal is radioactive.", "Its two gaps alone don't show whether spin–orbit coupling has inverted the bands.", "r²SCAN+rVV10 can give a metal moments that are too large, or that the real one lacks, and can choose the wrong order."], "caution": "Some of these results are doubtful; see the notes after them.", "structure": {"cell": {"a": 7.132, "b": 12.361, "c": 7.216, "beta": 109.23}, "sites": [["Na", "2a", 0, 0, 0], ["Na", "4g", 0, 0.337, 0], ["Li", "2d", 0, 0.5, 0.5], ["U", "4h", 0, 0.1672, 0.5], ["Se", "4i", 0.2355, 0, 0.7319], ["Se", "8j", 0.2481, 0.3294, 0.731]], "relaxed_in": "r²SCAN+rVV10", "before_relaxation": {"source": "a calculated one from the Alexandria database", "space_group": "C2/m", "cell": {"a": 7.171, "b": 12.418, "c": 7.325, "beta": 109.03}, "sites": [["Na", "2a", 0, 0, 0], ["Na", "4g", 0, 0.3363, 0], ["Li", "2d", 0, 0.5, 0.5], ["U", "4h", 0, 0.1669, 0.5], ["Se", "4i", 0.2348, 0, 0.7271], ["Se", "8j", 0.2461, 0.3295, 0.7264]]}}, "values": {"formation_energy_eV_per_atom": -1.521, "energy_above_hull_meV_per_atom": 3, "cohesive_energy_eV_per_atom": 4.29, "band_gap_eV": 0.0, "states_at_fermi_level_per_eV_per_atom": 0.19, "unenhanced_sommerfeld_coefficient_mJ_per_K2_per_mol_of_atoms": 0.44, "density_g_per_cm3": 5.67, "volume_Å3_per_atom": 25.03, "magnetic_order": "ferromagnetic", "kind_of_order_is_decided_in_this_method": false, "net_moment_μB_per_formula_unit": 4.0, "formation_energy_with_spin_orbit_eV_per_atom": -1.525, "band_gap_with_spin_orbit_eV": 0.1, "dimensions_of_bonding": 3, "is_polar": false, "nearest_neighbours_Å": {"U–Se": 2.82, "Li–Se": 2.9, "Na–Se": 2.95}, "neighbours": {"Na1": "6 Se (2 at 2.95 and 4 at 3.02 Å) [NaSe₆ octahedron, angles 86 to 94°]", "Na2": "6 Se (4 at 2.99 and 2 at 3.03 Å) [NaSe₆ octahedron, angles 85 to 95°]", "Li": "6 Se at 2.90 Å [LiSe₆ octahedron, angles 87 to 93°]", "U": "6 Se (2 at 2.82, 2 at 2.83 and 2 at 2.84 Å) [USe₆ octahedron]", "Se1": "2 U at 2.84 Å, 1 Li at 2.90 Å and 3 Na (1 at 2.95 and 2 at 2.99 Å)", "Se2": "2 U at 2.82 and 2.83 Å, 1 Li at 2.90 Å and 3 Na (1 at 2.99, 1 at 3.02 and 1 at 3.03 Å)"}, "lowest_mixture_of_other_formulas": [{"formula": "Na2USe3", "space_group": "C2/m", "share_of_atoms": 0.75, "formation_energy_eV_per_atom": -1.532, "structure_is_by_analogy": true}, {"formula": "Li2USe3", "space_group": "C2/m", "share_of_atoms": 0.25, "formation_energy_eV_per_atom": -1.497, "structure_is_by_analogy": true}], "energy_above_that_mixture_meV_per_atom": 3}, "notes_on_the_results": {"notes": ["The hull is built from a list of measured and predicted phases of these elements, in the same method. Most of those were relaxed by a learned potential and then loosely by DFT, which in a few left the potential's cell as it was. Where a further search of such a phase's structure and magnetic order ended lower and lowers the hull, that result counts.", "The states at the Fermi level are averaged over about 0.1 eV. Its bands overlap so little that this average may be what gives it most of them, so they and the Sommerfeld coefficient are only rough.", "Through its 6 Se, each Na shares edges with 6 Na, 2 Li and 4 U, and corners with 2 Li and 4 U. Through its 6 Se, Li shares edges with 6 Na and 6 U, and corners with 6 Na. Through its 6 Se, U shares edges with 6 Na, 3 Li and 3 U, and corners with 6 Na.", "The magnetic order is undecided, since the lowest states are too close to rank with confidence.", "It has no gap, as the valence and conduction bands overlap, by at least 0.03 eV. r²SCAN puts the filled 5f levels of uranium too high and the empty ones too low, which can close a gap, and then makes its magnetic order unreliable.", "Its bands, in r²SCAN+rVV10, touch or overlap only slightly, and that functional can close a real gap."]}, "run_times": {"relaxation_and_ground_state": ["The learned potential PET-OMat, first guess at the structure, which DFT may not use (12 atoms): 13 s on 4 vCPUs (AMD EPYC).", "r²SCAN+rVV10 single point (12 atoms, 32 k-points, spin-polarised): 42 s on 4 vCPUs (Intel Xeon).", "r²SCAN+rVV10 single point, 18 runs: from 6 s (12 atoms, 180 k-points, light settings) to 2.5 min (48 atoms, 60 k-points, spin-polarised, light settings) on 16 vCPUs, summing to 13 min.", "r²SCAN+rVV10 relaxation (12 atoms, 135 k-points, spin-polarised, 6 steps): 7.0 min on 16 vCPUs (Intel Xeon).", "r²SCAN+rVV10 single point, 2 runs (spin-polarised, light settings): 66 s (12 atoms, 180 k-points) and 96 s (24 atoms, 96 k-points) on 16 vCPUs (Intel Xeon).", "r²SCAN+rVV10 single point with band energies, 5 runs (12 atoms, 288 k-points, spin-polarised): from 42 s (bands at 241 k-points) to 79 s (bands at 17 k-points) on 16 vCPUs, summing to 5.2 min.", "r²SCAN+rVV10 single point with density of states (12 atoms, 4×4×4 k-mesh, 8×8×8 k-mesh for the density of states, spin-polarised): 62 s on 16 vCPUs (Intel Xeon).", "r²SCAN+rVV10+SOC single point with density of states (12 atoms, 4×4×4 k-mesh, 8×8×8 k-mesh for the density of states): 6.9 min on 16 vCPUs (Intel Xeon).", "r²SCAN+rVV10+SOC single point with band energies, 2 runs (12 atoms, 4×4×4 k-mesh): 31 s (bands at 17 k-points) and 60 s (with a search for the band edges over many further k-points) on 16 vCPUs (Intel Xeon).", "Together these used 10 vCPU-hours."]}}